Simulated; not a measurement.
{"formula": "Sb8Se3", "space_group": "R-3m", "property": "electron–phonon coupling and superconductivity", "method": {"name": "An attempt at harmonic phonons and their coupling to the electrons by linear response in PBEsol, with spin–orbit coupling", "program": "dft", "known_error": "In our tests on 11 heavy superconductors it gave 0.4 to 3.4 times the measured transition temperatures, and typically 0.8 times."}, "notes": ["It's in PBEsol since we don't run r²SCAN's linear response with spin–orbit coupling."], "caution": "Some of these results are doubtful; see the notes after them.", "values": {"electron_phonon_coupling_lambda": null, "superconducting_temperature_K": null}, "structure": {"cell": {"a": 4.208, "c": 62.908}, "sites": [["Sb", "6c", 0, 0, 0.0906], ["Sb", "6c", 0, 0, 0.179], ["Sb", "6c", 0, 0, 0.3614], ["Sb", "6c", 0, 0, 0.4488], ["Se", "3a", 0, 0, 0], ["Se", "6c", 0, 0, 0.2819]], "relaxed_in": "r²SCAN+rVV10", "starting_structure": "a calculated one from the Alexandria database"}, "ground_state": {"method": "r²SCAN+rVV10", "program": "dft", "energy_above_hull_meV_per_atom": 19, "magnetic_order": "none"}, "notes_on_the_results": {"notes": ["No value is given. On its mesh of k-points, and without spin–orbit coupling, PBEsol gives it a gap of about 0.2 eV, so the linear response wasn't started. The crystal may be a semiconductor, or a semimetal whose small pockets that mesh misses.", "The run wasn't on the structure given, but on the one to which it relaxes again in PBEsol without dispersion forces or spin–orbit coupling.", "The remaining notes are on the crystal's structure and ground state.", "The ground state's bands, in r²SCAN+rVV10, touch or overlap only slightly, and that functional can close a real gap."]}, "run_times": {"this_property": ["PBEsol single point (11 atoms, 49 k-points): 8 s on 4 vCPUs (Intel Xeon).", "PBEsol relaxation (11 atoms, 64 k-points, 9 steps): 31 s on 4 vCPUs (Intel Xeon).", "PBEsol relaxation, 2 runs (11 atoms, 169 k-points): 7 s (2 steps) and 9 s (8 steps) on 16 vCPUs (Intel Xeon).", "Together these used 6.9 vCPU-minutes."]}}